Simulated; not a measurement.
{"formula": "Hf6IrSn2", "space_group": "P-62m", "property": "orbital make-up of the electronic states", "method": {"name": "r²SCAN, with Löwdin's projections of the states", "program": "our DFT code", "known_error": "In our tests on 61 crystals, our DFT code and VASP agreed within 0.05 eV on a centre and 1 point on a share nine times in ten, but another choice of orbitals often changes a share by 10 to 60% of itself, and typically moves a centre by 0.1 eV, or by 0.3 for an early metal's d and 0.7 for a metal's p."}, "notes": ["Our DFT code projects the states on free atoms' orbitals, made orthogonal by Löwdin's method, and our own script averages over energy, so counts and shares are approximate.", "A shell's centre is the mean energy of the middle 80% of its filled states, over all its element's atoms, and its marks are the means around their 10% and 90% points. Its count includes its share of the bonds, so a formally empty shell has one too.", "Energies are from the Fermi level, and states are counted down to −12 eV, or −17 for Hf 5d, Sn 5s and Sn 5p. A shell may have gaps between its marks, so its centre is a mean and needn't be a level. Weight in a distant band can pull a mark far out, and the centre too.", "Densities of states are of both spins, and are converged to about 5%, except beside narrow peaks and in dips. Those at the Fermi level are averaged over about 0.1 eV, so beside a steep edge they take in its tail.", "The rest of the states lies in shells that aren't named, such as most elements' outer s, or in no orbital, as between the atoms. Most metals' empty p shells aren't projected on, so their neighbours' counts and shares take in part of that weight.", "These states are calculated without spin–orbit coupling, which would split Hf 5d, Ir 5d and Sn 5p."], "values": {"filled_shells": {"Hf 5d": {"electrons_per_atom": 3.1, "centre_eV": -1.92, "lower_mark_eV": -4.9, "upper_mark_eV": -0.3}, "Ir 5d": {"electrons_per_atom": 7.8, "centre_eV": -3.61, "lower_mark_eV": -4.5, "upper_mark_eV": -1.9}, "Sn 5s": {"electrons_per_atom": 1.3, "centre_eV": -8.13, "lower_mark_eV": -9.5, "upper_mark_eV": -4.5}, "Sn 5p": {"electrons_per_atom": 3.0, "centre_eV": -3.09, "lower_mark_eV": -5.5, "upper_mark_eV": -1.1}}, "states_at_the_fermi_level_per_eV_per_atom": 0.63, "mean_states_per_eV_per_atom_in_ranges_from_the_fermi_level": {"−1.5 to 0 eV": 0.91, "−0.3 to 0 eV": 0.75, "0 to 0.3 eV": 0.58, "0 to 1.5 eV": 0.58}, "shares_at_the_fermi_level_percent": {"Hf 5d": 81, "Sn 5p": 6, "Ir 5d": 5, "the rest": 8}, "states_at_the_fermi_level_per_eV_per_atom_of_its_element": {"Hf 5d": 0.76, "Ir 5d": 0.3, "Sn 5s": 0.011, "Sn 5p": 0.17}}, "structure": {"cell": {"a": 7.985, "c": 3.453}, "sites": [["Hf", "3f", 0.3942, 0, 0], ["Hf", "3g", 0.7474, 0, 0.5], ["Ir", "1a", 0, 0, 0], ["Sn", "2d", "1/3", "2/3", 0.5]], "relaxed_in": "r²SCAN", "starting_structure": "a calculated one from the Alexandria database"}, "ground_state": {"method": "r²SCAN", "program": "our DFT code", "energy_above_hull_meV_per_atom": 0, "magnetic_order": "none"}, "notes_on_the_results": {"notes": ["Within 1.5 eV of the Fermi level the density of states, per eV and atom and averaged over about 0.1 eV, is highest (1.35) at −0.80 eV. It stays above half of that from −1.53 to −0.03 eV, which reaches beyond those 1.5 eV. Within 1.5 eV of the Fermi level it is lowest (0.50) at +1.05 eV."]}, "run_times": {"this_property": ["Our DFT code, r²SCAN single point with density of states (9 atoms, 250 k-points, 1,900-point k-mesh for the density of states): 45 s on 16 vCPUs (AMD EPYC)."]}}